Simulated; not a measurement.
{"formula": "C2H3Cl3", "space_group": "Pnma", "property": "effective masses", "method": {"name": "r²SCAN+rVV10 without spin–orbit coupling or phonons, as the bare bands' conductivity masses, averaged over each edge's carriers at 300 K", "program": "The DFT code and BoltzTraP2 26.3.1"}, "notes": ["A carrier's mass is the harmonic mean over directions.", "The distance to the next band is the least at one k-point, among the states within 0.1 eV of the edge.", "Coordinates of k are in the reciprocal axes of the conventional cell.", "The remaining notes are on the crystal's structure and ground state.", "In a crystal of molecules, the gap in r²SCAN+rVV10 was typically 35 to 45% narrower than by G₀W₀ in our tests."], "caution": "Some of these results are doubtful; see the notes after them.", "values": {"electron_mass_mₑ": 1.6, "electron_masses_by_direction_mₑ": {"along c": 1.2, "along b": 1.4, "along a": 2.8}, "electron_density_of_states_mass_mₑ": 2.5, "effective_density_of_conduction_states_at_300_K_per_cm3": 1e+20, "conduction_bottom_at": "near k = (0, 0, 0.38)", "distance_to_the_next_conduction_band_eV": 0.01, "hole_mass_mₑ": 3.5, "hole_masses_by_direction_mₑ": {"along c": 1.7, "along b": 4.9, "along a": 15}, "hole_density_of_states_mass_mₑ": 6.0, "effective_density_of_valence_states_at_300_K_per_cm3": 3.6e+20, "valence_top_at": "near k = (0, 0, 0.38)", "distance_to_the_next_valence_band_eV": 0.0}, "structure": {"cell": {"a": 11.261, "b": 7.701, "c": 5.705}, "sites": [["C", "4c", 0.0479, 0.25, 0.2228], ["C", "4c", 0.4163, 0.25, 0.3198], ["H", "4c", 0.0645, 0.25, 0.4111], ["H", "8d", 0.0871, 0.1344, 0.1446], ["Cl", "4c", 0.3851, 0.25, 0.6277], ["Cl", "8d", 0.1513, 0.5616, 0.6933]], "relaxed_in": "r²SCAN+rVV10", "starting_structure": "a measured one from the Crystallography Open Database"}, "ground_state": {"method": "r²SCAN+rVV10", "program": "dft", "energy_above_hull_meV_per_atom": 167, "magnetic_order": "none"}, "notes_on_the_results": {"notes": ["The remaining notes are on the crystal's structure and ground state.", "Its volume ends 9% smaller than in the measured structure from which it began. The calculation leaves out thermal and zero-point expansion.", "Another structure of this formula, a measured one (COD 7103362) in space group P2_1/c, made of separate C₂H₃Cl₃ molecules whose atoms are bonded differently, lies 22 meV per atom below the crystal."], "on_the_method": {"known_error": "We have no test on crystals of molecules or on bands as narrow as its holes', whose masses depend strongly on the functional, and whose real carriers often hop as small polarons."}}, "run_times": {"this_property": ["r²SCAN+rVV10 single point with band energies, 6 runs (32 atoms, 16 k-points): from 10 s (bands at 28 k-points) to 52 s (bands at 320 k-points) on 16 vCPUs (Intel Xeon), summing to 2.8 min.", "r²SCAN+rVV10 single point with band energies (32 atoms, 16 k-points, bands at 1 k-point): 15 s on 4 vCPUs (Intel Xeon).", "BoltzTraP2, band interpolation and Boltzmann transport (32 atoms, 12 bands, 540 irreducible k-points): 11 s on 4 vCPUs (AMD EPYC).", "Together these used 46 vCPU-minutes."]}}